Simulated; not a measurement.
{"formula": "KCuUTe3", "space_group": "Cmcm", "property": "orbital make-up of the electronic states", "method": {"name": "r²SCAN+rVV10, with Löwdin's projections of the states", "program": "our DFT code", "known_error": "In our tests on 61 crystals, our DFT code and VASP agreed within 0.05 eV on a centre and 1 point on a share nine times in ten, but another choice of orbitals often changes a share by 10 to 60% of itself, and typically moves a centre by 0.1 eV, or by 0.3 for an early metal's d and 0.7 for a metal's p."}, "notes": ["Our DFT code projects the states on free atoms' orbitals, made orthogonal by Löwdin's method, and our own script averages over energy, so counts and shares are approximate.", "A shell's centre is the mean energy of the middle 80% of its filled states, over all its element's atoms, and its marks are the means around their 10% and 90% points. Its count includes its share of the bonds, so a formally empty shell has one too.", "Energies are from the valence-band top, and states are counted down to −12 eV, or −17 for K 3p, U 6d, Te 5s and Te 5p. A shell may have gaps between its marks, so its centre is a mean and needn't be a level. Weight in a distant band can pull a mark far out, and the centre too.", "In reality the 5f states of U are much changed by spin–orbit coupling and by correlation, which are left out, so their figures are only a rough guide.", "The shares of the highest filled and the lowest empty state are means over any states that are degenerate with them. Those within 0.3 eV can differ, since a flatter band nearby can outweigh that state.", "The rest of the states lies in shells that aren't named, such as most elements' outer s, or in no orbital, as between the atoms. Most metals' empty p shells aren't projected on, so their neighbours' counts and shares take in part of that weight.", "The d shell of U is wide enough to take in part of the neighbours' states, so its weight in the filled states can be too high.", "These states are calculated without spin–orbit coupling, which would split Te 5p.", "The remaining notes are on the crystal's structure and ground state.", "A partly filled 5f shell has several states in r²SCAN, and a calculation can end in one that is up to 0.1 eV per atom above the lowest, with another gap and another ranking of the magnetic orders.", "The ground state's moments on uranium are the spins alone, without the orbital moments that spin–orbit coupling brings. The real moments on uranium, and their order, may be quite different, or they may vanish.", "With moments on an open 5f shell, the gap in r²SCAN+rVV10 was typically one to two thirds of HSE06's in our tests, both without spin–orbit coupling, which may narrow them.", "r²SCAN+rVV10 can choose the wrong magnetic order, or give one to a crystal that really has none."], "caution": "The crystal's structure or ground state is in some doubt; see the notes after the results.", "structure": {"cell": {"a": 4.321, "b": 15.327, "c": 11.408}, "sites": [["K", "4c", 0, 0.2527, 0.25], ["Cu", "4c", 0, 0.533, 0.25], ["U", "4a", 0, 0, 0], ["Te", "4c", 0, 0.9321, 0.25], ["Te", "8f", 0, 0.3664, 0.5657]], "relaxed_in": "r²SCAN+rVV10", "starting_structure": "a calculated one from the Alexandria database"}, "values": {"filled_shells": {"K 3p": {"electrons_per_atom": 6.0, "centre_eV": -14.07, "lower_mark_eV": -14.1, "upper_mark_eV": -14.0}, "Cu 3d": {"electrons_per_atom": 9.8, "centre_eV": -2.18, "lower_mark_eV": -3.1, "upper_mark_eV": -0.9}, "U 6d": {"electrons_per_atom": 2.5, "centre_eV": null, "lower_mark_eV": null, "upper_mark_eV": -1.1}, "U 5f": {"electrons_per_atom": 3.0, "centre_eV": -0.51, "lower_mark_eV": -1.8, "upper_mark_eV": -0.1}, "Te 5s": {"electrons_per_atom": 1.7, "centre_eV": -10.64, "lower_mark_eV": -11.2, "upper_mark_eV": -8.7}, "Te 5p": {"electrons_per_atom": 4.5, "centre_eV": -2.22, "lower_mark_eV": -3.8, "upper_mark_eV": -0.7}}, "shares_within_0.3_eV_of_the_valence_band_top_percent": {"U 5f": 78, "Te 5p": 17, "Cu 3d": 2, "U 6d": 1, "the rest": 1}, "shares_within_0.3_eV_of_the_conduction_band_bottom_percent": {"U 5f": 78, "Te 5p": 12, "U 6d": 4, "Cu 3d": 2, "Te 5s": 1, "the rest": 2}, "shares_of_the_highest_filled_state_percent": {"U 5f": 71, "Te 5p": 27, "Cu 3d": 1, "the rest": 1}, "shares_of_the_lowest_empty_state_percent": {"U 5f": 83, "U 6d": 6, "Te 5p": 6, "Cu 3d": 2, "the rest": 1}}, "ground_state": {"method": "r²SCAN+rVV10", "program": "our DFT code", "energy_above_hull_meV_per_atom": 0, "magnetic_order": "antiferromagnetic"}, "notes_on_the_results": {"notes": ["Part of U 6d lies far down, among the s bands, which pull its lower mark down to −10.5 eV, and can pull its centre too, which comes out at −3.34 eV, so neither is given as a value.", "The highest energy at which K 3p holds most of the states is −14.00 eV, and the next band begins 2.30 eV above that.", "The remaining notes are on the crystal's structure and ground state.", "The ground state's band edges weren't searched for again with spin–orbit coupling, so its gap with that may be too wide."]}, "run_times": {"this_property": ["Our DFT code, r²SCAN+rVV10 single point with density of states (24 atoms, 48 k-points, 280-point k-mesh for the density of states, spin-polarised): 18 min on 16 vCPUs (Intel Xeon)."]}}